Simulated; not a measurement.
{"formula": "Sr3ScSn2O9", "space_group": "P-3m1", "property": "electric field gradients and quadrupole couplings", "method": {"name": "r²SCAN", "program": "dft", "known_error": "In our tests on 74 crystals, none a known magnet or with a U, 83 quadrupole couplings lay typically 10% from the measured ones, but small ones can be far off, and in four salts with nearly degenerate d orbitals Fe's Mössbauer splittings were mostly 1.6 to 3 times too large."}, "notes": ["The gradients are for atoms at rest. Vzz is the tensor's principal value of largest size. A coupling is the size of eQVzz/h, for the isotope's tabulated quadrupole moment Q (Stone, IAEA, INDC(NDS)-0833, 2021). A site's number counts its element's sites in the structure's order.", "Spin–orbit coupling is left out, which can move the gradients at and beside Sn. In our tests it moved some heavy elements' by next to nothing, and Bi's in Bi₂Se₃ by over half.", "The gradients are those of the magnetic state, whose order, uneven filling of the orbitals or slight distortion can give a site a gradient or an asymmetry that the structure's symmetry forbids. Where it makes a site's atoms differ, the largest is given. An NQR line leaves out the hyperfine field of that order, which would split it.", "The remaining notes are on the crystal's structure and ground state.", "r²SCAN can give a metal moments that are too large, or that the real one lacks, and can choose the wrong order."], "caution": "Some of these results are doubtful; see the notes after them.", "values": {"sites": {"Sr1": {"Vzz_1e21_V_per_m2": -0.75, "asymmetry": 0.0, "isotope": "87Sr", "quadrupole_coupling_size_MHz": 5.53, "highest_NQR_line_MHz": 0.921}, "Sr2": {"Vzz_1e21_V_per_m2": 0.37, "asymmetry": 0.0, "isotope": "87Sr", "quadrupole_coupling_size_MHz": 2.73, "highest_NQR_line_MHz": 0.455}, "Sc": {"Vzz_1e21_V_per_m2": -0.07, "asymmetry": 0.0, "Vzz_axis": "along c", "isotope": "45Sc", "quadrupole_coupling_size_MHz": 0.348, "highest_NQR_line_MHz": 0.075}, "Sn": {"Vzz_1e21_V_per_m2": 0.48, "asymmetry": 0.0}, "O1": {"Vzz_1e21_V_per_m2": 7.12, "asymmetry": 0.02, "isotope": "17O", "quadrupole_coupling_size_MHz": 4.41, "highest_NQR_line_MHz": 1.32}, "O2": {"Vzz_1e21_V_per_m2": 1.93, "asymmetry": 0.09, "isotope": "17O", "quadrupole_coupling_size_MHz": 1.2, "highest_NQR_line_MHz": 0.359}}}, "structure": {"cell": {"a": 5.767, "c": 7.064}, "sites": [["Sr", "1a", 0, 0, 0], ["Sr", "2d", "1/3", "2/3", 0.3392], ["Sc", "1b", 0, 0, 0.5], ["Sn", "2d", "1/3", "2/3", 0.8332], ["O", "3e", 0.5, 0, 0], ["O", "6i", 0.1679, 0.8321, 0.6686]], "relaxed_in": "r²SCAN", "starting_structure": "a calculated one from the Alexandria database"}, "ground_state": {"method": "r²SCAN", "program": "dft", "energy_above_hull_meV_per_atom": 61, "magnetic_order": "ferromagnetic", "kind_of_order_is_decided_in_this_method": false}, "notes_on_the_results": {"notes": ["At Sr1, Sr2, Sn, O1 and O2, a coarser mesh of k-points may change the gradient by up to a quarter, or by 0.04 × 10²¹ V/m² where it is small.", "The remaining notes are on the crystal's structure and ground state.", "The magnetic order is undecided, since the lowest states are too close to rank with confidence.", "The ground state's Fermi level lies about 0.3 eV below a gap of about 3.8 eV, with 1 hole between them for every 15 atoms. The crystal's carriers and moments are those of holes in its anions' p bands. A functional without exact exchange spreads such holes too far, and so can a hybrid on the same symmetric structure. A real crystal would probably trap them, on single anions or in bonds between two, and not be a magnetic metal."]}, "run_times": {"this_property": ["r²SCAN single point with electric field gradients, 2 runs (15 atoms, spin-polarised): 25 s (525 k-points) and 53 s (972 k-points) on 16 vCPUs (AMD EPYC)."]}}